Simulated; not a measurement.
{"formula": "Ta3Mo3B4", "space_group": "Amm2", "property": "orbital make-up of the electronic states", "method": {"name": "r²SCAN, with Löwdin's projections of the states", "program": "our DFT code", "known_error": "In our tests on 61 crystals, our DFT code and VASP agreed within 0.05 eV on a centre and 1 point on a share nine times in ten, but another choice of orbitals often changes a share by 10 to 60% of itself, and typically moves a centre by 0.1 eV, or by 0.3 for an early metal's d and 0.7 for a metal's p."}, "notes": ["Our DFT code projects the states on free atoms' orbitals, made orthogonal by Löwdin's method, and our own script averages over energy, so counts and shares are approximate.", "A shell's centre is the mean energy of the middle 80% of its filled states, over all its element's atoms, and its marks are the means around their 10% and 90% points. Its count includes its share of the bonds, so a formally empty shell has one too.", "Energies are from the Fermi level, and states are counted down to −17 eV. A shell may have gaps between its marks, so its centre is a mean and needn't be a level. Weight in a distant band can pull a mark far out, and the centre too.", "Densities of states are of both spins, and are converged to about 5%, except beside narrow peaks and in dips. Those at the Fermi level are averaged over about 0.1 eV, so beside a steep edge they take in its tail.", "The rest of the states lies in shells that aren't named, such as most elements' outer s, or in no orbital, as between the atoms. Most metals' empty p shells aren't projected on, so their neighbours' counts and shares take in part of that weight.", "These states are calculated without spin–orbit coupling, which would split Ta 5d."], "structure": {"cell": {"a": 3.247, "b": 8.608, "c": 8.537}, "sites": [["Ta", "2a", 0, 0, 0], ["Ta", "4d", 0, 0.178, 0.3243], ["Mo", "2a", 0, 0, 0.6479], ["Mo", "4e", 0.5, 0.2488, 0.5746], ["B", "2b", 0.5, 0, 0.2132], ["B", "2b", 0.5, 0, 0.4357], ["B", "4e", 0.5, 0.1091, 0.8221]], "relaxed_in": "r²SCAN", "starting_structure": "a calculated one from the Alexandria database"}, "values": {"filled_shells": {"Ta 5d": {"electrons_per_atom": 3.8, "centre_eV": -3.63, "lower_mark_eV": -7.5, "upper_mark_eV": -1.4}, "Mo 4d": {"electrons_per_atom": 5.1, "centre_eV": -3.31, "lower_mark_eV": -6.3, "upper_mark_eV": -1.1}, "B 2p": {"electrons_per_atom": 2.6, "centre_eV": -4.38, "lower_mark_eV": -7.8, "upper_mark_eV": -2.0}}, "states_at_the_fermi_level_per_eV_per_atom": 0.34, "mean_states_per_eV_per_atom_in_ranges_from_the_fermi_level": {"−1.5 to 0 eV": 0.27, "−0.3 to 0 eV": 0.27, "0 to 0.3 eV": 0.38, "0 to 1.5 eV": 0.48}, "shares_at_the_fermi_level_percent": {"Mo 4d": 48, "Ta 5d": 36, "B 2p": 12, "the rest": 4}, "states_at_the_fermi_level_per_eV_per_atom_of_its_element": {"Ta 5d": 0.41, "Mo 4d": 0.55, "B 2p": 0.099}}, "ground_state": {"method": "r²SCAN", "program": "our DFT code", "energy_above_hull_meV_per_atom": 14, "magnetic_order": "none"}, "notes_on_the_results": {"notes": ["Within 1.5 eV of the Fermi level the density of states, per eV and atom and averaged over about 0.1 eV, is highest (0.64) at the upper end of that range. Within 1.5 eV of the Fermi level it is lowest (0.22) at −1.05 eV."]}, "run_times": {"this_property": ["Our DFT code, r²SCAN single point with density of states (10 atoms, 396 k-points, 2,420-point k-mesh for the density of states): 37 s on 16 vCPUs (AMD EPYC)."]}}